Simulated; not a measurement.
{"formula": "LiAlH4", "space_group": "P2_1/c", "property": "refractive index and optical absorption", "method": {"name": "r²SCAN by independent particles, moved to HSE06's gap, without excitons, local fields, phonons or spin–orbit coupling", "program": "dft", "known_error": "In our tests on 54 crystals with direct gaps over 1.2 eV, it missed the refractive index measured below the gap by 3% on average, while Abbe numbers were about a quarter too high, and absorption near the edge was often only half the measured."}, "notes": ["Coordinates of k are in the reciprocal axes of the conventional cell.", "The remaining notes are on the crystal's structure and ground state.", "A real form can lie above another if it is made at high pressure or temperature. DFT can also misrank two forms, as r²SCAN puts rutile above anatase, and hcp Co above bcc.", "The gap in r²SCAN is typically 20 to 30% too narrow, by our tests."], "caution": "The crystal's structure or ground state is in some doubt; see the notes after the results.", "structure": {"cell": {"a": 4.81, "b": 7.787, "c": 7.768, "beta": 112.1}, "sites": [["Li", "4e", 0.0745, 0.0357, 0.3263], ["Al", "4e", 0.3586, 0.7017, 0.5684], ["H", "4e", 0.1424, 0.6287, 0.0222], ["H", "4e", 0.2571, 0.5817, 0.3857], ["H", "4e", 0.2982, 0.2365, 0.373], ["H", "4e", 0.3217, 0.599, 0.7391]], "relaxed_in": "r²SCAN", "starting_structure": "a measured one, of the deuterated compound, from the Crystallography Open Database"}, "values": {"refractive_index_at_long_wavelengths": 1.67, "electronic_permittivity": 2.79, "refractive_index_at_589_nm": 1.71, "refractive_index_at_589_nm_by_polarisation": {"at 46° from a": 1.69, "along b": 1.71, "at 23° from c": 1.71}, "birefringence_at_long_wavelengths": 0.026, "birefringence_at_589_nm": 0.029, "abbe_number": 29, "onset_of_direct_absorption_at_1_per_μm_eV": 6.33, "onset_above_band_gap_eV": 0.6, "onset_of_direct_absorption_at_10_per_μm_eV": 6.61, "direct_absorption_at_589_nm_per_μm": 0, "efficiency_of_an_ideal_solar_cell_0.5_μm_thick_by_direct_absorption_percent": 0.0}, "ground_state": {"method": "r²SCAN", "program": "dft", "energy_above_hull_meV_per_atom": 28, "magnetic_order": "none"}, "notes_on_the_results": {"notes": ["Every transition is moved up by 0.64 eV, which makes the least direct gap 6.05 eV, as in HSE06. The band gap in HSE06 is 5.73 eV, and without phonons nothing is absorbed between the two.", "The transition across r²SCAN's least direct gap, at the zone-boundary point k = (0.5, 0, 0), is forbidden or nearly so: its Kane energy 2|p|²/m is under 0.01 eV. The first transition at that point whose mean Kane energy is 1 eV or more lies 1.05 eV higher.", "Some polarisation reaches 1 per μm at 6.28 eV, and at 6.46 eV all of them do, a spread of 0.18 eV. The first polarisation lies at 22° from c and the last at 44° from a, 90° apart.", "Up to 13 eV, the mean ε₂, smoothed, has a peak of 9.2 at 7.7 eV.", "The onsets share the error of HSE06's gap. In our tests on crystals other than halides to which it gave 4 to 6 eV, HSE06 missed 14 measured band gaps by 0.4 eV on average, nearly always too narrow, and 28 edges of absorption by as much, either way.", "The remaining notes are on the crystal's structure and ground state.", "The crystal lies 28 meV per atom above another structure of this formula, one from our own calculations in space group P2_1/c too but with its atoms arranged differently."]}, "run_times": {"this_property": ["HSE06 single point with band energies (24 atoms, 24 k-points, bands at 5 k-points): 11 s on 16 vCPUs (AMD EPYC).", "r²SCAN single point with independent-particle optics, 2 runs (24 atoms, 60 k-points): 12 s (1 k-point for the optics, 42 empty bands) and 3.5 min (63 empty bands) on 4 vCPUs (AMD EPYC).", "Together these used 18 vCPU-minutes."]}}